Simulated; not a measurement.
{"formula": "LaMg3", "space_group": "P6_3/mmc", "property": "orbital make-up of the electronic states", "method": {"name": "r²SCAN, with Löwdin's projections of the states", "program": "our DFT code", "known_error": "In our tests on 61 crystals, our DFT code and VASP agreed within 0.05 eV on a centre and 1 point on a share nine times in ten, but another choice of orbitals often changes a share by 10 to 60% of itself, and typically moves a centre by 0.1 eV, or by 0.3 for an early metal's d and 0.7 for a metal's p."}, "notes": ["Our DFT code projects the states on free atoms' orbitals, made orthogonal by Löwdin's method, and our own script averages over energy, so counts and shares are approximate.", "A shell's centre is the mean energy of the middle 80% of its filled states, over all its element's atoms, and its marks are the means around their 10% and 90% points. Its count includes its share of the bonds, so a formally empty shell has one too.", "Energies are from the Fermi level, and states are counted down to −12 eV, or −17 for La 5d. A shell may have gaps between its marks, so its centre is a mean and needn't be a level. Weight in a distant band can pull a mark far out, and the centre too.", "Densities of states are of both spins, and are converged to about 5%, except beside narrow peaks and in dips. Those at the Fermi level are averaged over about 0.1 eV, so beside a steep edge they take in its tail.", "The rest of the states lies in shells that aren't named, such as most elements' outer s, or in no orbital, as between the atoms. Most metals' empty p shells aren't projected on, so their neighbours' counts and shares take in part of that weight.", "The d shell of La is wide enough to take in part of the neighbours' states, so its weight in the filled states and at the Fermi level can be too high.", "The f shell of La is empty in the free atom, so its count is mixed in from other states, and its weight in the filled states and at the Fermi level depends much on the projection."], "structure": {"cell": {"a": 6.964, "c": 5.257}, "sites": [["La", "2c", "1/3", "2/3", 0.25], ["Mg", "6h", 0.8415, 0.683, 0.25]], "relaxed_in": "r²SCAN", "starting_structure": "a calculated one from the Materials Project"}, "values": {"filled_shells": {"La 5d": {"electrons_per_atom": 3.3, "centre_eV": -0.98, "lower_mark_eV": -2.6, "upper_mark_eV": -0.1}, "La 4f": {"electrons_per_atom": 0.1, "centre_eV": -0.61, "lower_mark_eV": -1.9, "upper_mark_eV": -0.1}}, "states_at_the_fermi_level_per_eV_per_atom": 0.9, "mean_states_per_eV_per_atom_in_ranges_from_the_fermi_level": {"−1.5 to 0 eV": 0.67, "−0.3 to 0 eV": 1.07, "0 to 0.3 eV": 0.61, "0 to 1.5 eV": 0.56}, "shares_at_the_fermi_level_percent": {"La 5d": 61, "La 4f": 2, "the rest": 36}, "states_at_the_fermi_level_per_eV_per_atom_of_its_element": {"La 5d": 2.2, "La 4f": 0.086}}, "ground_state": {"method": "r²SCAN", "program": "our DFT code", "energy_above_hull_meV_per_atom": 58, "magnetic_order": "none"}, "notes_on_the_results": {"notes": ["Within 1.5 eV of the Fermi level the density of states, per eV and atom and averaged over about 0.1 eV, is highest (1.16) at −0.10 eV. It stays above half of that from −0.78 to +0.18 eV. Within 1.5 eV of the Fermi level it is lowest (0.33) at −1.35 eV.", "The remaining notes are on the crystal's structure and ground state.", "The crystal lies 58 meV per atom above another structure of this formula, a measured one (COD 1539226) in space group Fm-3m."]}, "run_times": {"this_property": ["Our DFT code, r²SCAN single point with density of states (8 atoms, 252 k-points, 1,573-point k-mesh for the density of states): 30 s on 4 vCPUs (AMD EPYC)."]}}